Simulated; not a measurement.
{"formula": "ZrNb2Ga4", "space_group": "I4/mmm", "property": "optical response and colour of a metal", "method": {"name": "r²SCAN", "program": "dft", "known_error": "In our tests on 21 metals, its reflectance near 633 nm missed the measured one by 4 percentage points in the median, but by 19 to 28 in copper, TiN and AuAl₂, and in an earlier test by 38 in VN."}, "notes": ["The spectrum is that of independent particles, without local fields or spin–orbit coupling. The free electrons' damping isn't calculated, but taken as 0.1 eV. The transitions between bands are smeared by 0.1 eV, and their lifetimes, which would smooth peaks and dips, are left out.", "A reflectance is a flat surface's at normal incidence, and the colour is that of its mirror reflection in daylight. They and ε are means over polarisations. The film is free-standing and has that mean ε, and the sunlight is AM1.5G. The sphere is far smaller than the wavelength, and a value for a range is a mean over photon energy. The dip is the lowest clear local minimum from 390 to 750 nm, and its place is only rough.", "The lowest plasmon is taken as the first energy at which ε₁ rises through zero with an ε₂ under 2, or under 5 if that zero is sharp. The strongest peak of energy loss can lie far higher. Over 8 eV ε₁ often grazes zero, so the plasmon can be many eV wide, and another zero could have counted. Its energy hasn't been tested against measurement."], "values": {"unscreened_plasma_energy_of_free_electrons_eV": 2.49, "polarisation_of_plasmon_and_onset": "none, as they are those of the mean ε", "lowest_plasmon_eV": 16.65, "interband_onset_eV": null, "reflectance_percent": {"450 nm": 52, "550 nm": 45, "633 nm": 50, "650 nm": 51}, "permittivity_at_633_nm": {"ε1": 3.8, "ε2": 18}, "dip_in_reflectance": {"wavelength_nm": 550, "reflectance_percent": 45}, "interband_ε2": {"0.5 eV": 66, "0.75 eV": 48, "1 eV": 37, "1.25 eV": 31, "1.5 eV": 28, "2 eV": 18, "3 eV": 17, "5 eV": 11}, "colour_CIELAB": {"L*": 74, "a*": 4, "b*": -4, "C*": 6}, "sunlight_absorbed_by_an_opaque_piece_percent": 45, "daylight_through_a_10_nm_film_percent": 25, "width_of_hyperbolic_range_eV": 0.0, "absorption_of_a_small_sphere_in_water_um2_per_um3": {"400 to 700 nm": 12, "700 to 1350 nm": 4.7}, "mean_interband_ε2_from_800_to_2500_nm": 40}, "structure": {"cell": {"a": 6.579, "c": 5.52}, "sites": [["Zr", "2a", 0, 0, 0], ["Nb", "4d", 0, 0.5, 0.25], ["Ga", "8h", 0.3041, 0.3041, 0]], "relaxed_in": "r²SCAN", "starting_structure": "a calculated one from the Alexandria database"}, "ground_state": {"method": "r²SCAN", "program": "dft", "energy_above_hull_meV_per_atom": 10, "magnetic_order": "none"}, "notes_on_the_results": {"notes": ["The mean ε₁ first rises through zero at 0.27 eV, but with an ε₂ of 96 that is too damped to count as a plasmon. The lowest zero that is sharp, or has little loss, is the plasmon at 16.65 eV.", "Up to 8 eV, the mean ε₂ of the transitions between bands has a local peak of 22 at 2.6 eV. It is already over 1 at 0.3 eV, the lowest energy that is looked at, so no onset is given. A clear window, in which it stays under 1 just above the plasmon, is looked for only where the plasmon lies under 5 eV.", "The absorption of a small sphere of it in water has no strong, clear peak between 0.5 and 5 eV, but rises to 45 μm² per μm³ by 5 eV. The sphere's plasmon needs ε₁ near −3.5 and a small ε₂.", "From 5.08 eV to 5.59 eV, ε₁ is negative for one polarisation and positive for another, and that is the widest of several such stretches. But to count as hyperbolic it has to be larger in size than ε₂ in both, and no such range is 0.05 eV wide. Within that stretch it comes nearest at 5.36 eV, where ε is 1.3 + 11i across c and −1.7 + 11i along c."]}, "run_times": {"this_property": ["r²SCAN single point with independent-particle optics (7 atoms, 8×8×8 k-mesh, 97 bands, k·p interpolation between the k-points): 45 s on 4 vCPUs (AMD EPYC)."]}}